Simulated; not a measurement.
{"formula": "V4WIr5", "space_group": "P4/mmm", "property": "magnetic ground state among collinear orders", "method": {"name": "r²SCAN", "program": "dft", "known_error": "On metals of V to Ni other than oxides and halides in our tests, it told rightly whether a magnet has a net moment or is an antiferromagnet in 82 of 96, made strong magnets' net moments 14% too large on average, and gave moments to 13 of 22 that have no magnetic order. Its competing phases and elements may have used any of our builds. Put on one zero, their energies agreed within 0.13 meV per atom in nine of ten, but about one magnetic run in fifty ended in another state."}, "notes": ["The moments are spins alone, and a site's is that within a sphere whose radius is about 0.4 of its atom's shortest bond.", "A label such as V1 counts that element's sites, in the structure's order.", "The values with spin–orbit coupling rest on a further run, with no atom moved and the spins started along c. All the others leave it out.", "Moments that are too large can reverse the polarisation's sign, as they do in iron.", "In our tests r²SCAN made most magnetic metals' net moments too large, a few by over half. A weak moment can be several times too large, and even a large one may not be real."], "caution": "Some of these results are doubtful; see the notes after them.", "values": {"magnetic_order": "ferromagnetic", "kind_of_order_is_decided_in_this_method": false, "net_moment_μB_per_formula_unit": 1.63, "magnetisation_T": 0.14, "site_moments_μB": {"V1": 0.04, "V2": 0.72, "Ir1": -0.04}, "spin_polarisation_at_fermi_level_percent": -1, "with_spin_orbit": {"sizes_of_spin_moments_μB": {"V": {"from": 0.11, "to": 0.79}}, "net_spin_moment_μB_per_formula_unit": 1.96}, "without_it_on_the_same_k_points": {"sizes_of_spin_moments_μB": {"V": {"from": 0.1, "to": 0.78}}, "net_spin_moment_μB_per_formula_unit": 1.88}, "list_of_orders": [{"order": "spins opposed in all of the V2–V2 pairs at 3.62 Å and all at 14.77 Å", "energy_meV_per_magnetic_atom": -0.3}, {"order": "parallel spins", "energy_meV_per_magnetic_atom": 0}, {"order": "spins opposed in none of the V2–V2 pairs at 3.62 Å and all at 14.77 Å", "energy_meV_per_magnetic_atom": 3.3}, {"order": "spins opposed in all of the V2–V2 pairs at 3.62 Å and none at 14.77 Å", "energy_meV_per_magnetic_atom": 5.6}]}, "structure": {"cell": {"a": 2.752, "c": 18.408}, "sites": [["V", "2g", 0, 0, 0.2048], ["V", "2g", 0, 0, 0.4016], ["W", "1a", 0, 0, 0], ["Ir", "1d", 0.5, 0.5, 0.5], ["Ir", "2h", 0.5, 0.5, 0.1057], ["Ir", "2h", 0.5, 0.5, 0.3042]], "relaxed_in": "r²SCAN", "starting_structure": "a calculated one from the Alexandria database"}, "ground_state": {"method": "r²SCAN", "program": "dft", "energy_above_hull_meV_per_atom": 44}, "notes_on_the_results": {"notes": ["By their coarse meshes of k-points, the list's energies can be several meV off.", "The polarisation is averaged over about 0.1 eV, and is negative since it favours the minority spin.", "The magnetic order is undecided, since the lowest states are too close to rank with confidence. One of them has opposed spins and no net moment, and the values are for another. DFT often gives a metal weak moments that the real one lacks, so this one's may not be real.", "This is the lowest state found from 13 collinear starts. The list's distances and energies, per magnetic atom, are from rougher runs with fewer k-points, on the structure relaxed from parallel spins. With the full k-points, and relaxed only where that promised a gain, the best other state lies 0.4 meV per magnetic atom higher. The list leaves out the state without moments, which lies at +8.4. The atoms that count as magnetic here are half of the V."]}}